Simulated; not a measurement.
{"formula": "TiNb2Mo6", "space_group": "P-1", "property": "electric field gradients and quadrupole couplings", "method": {"name": "r²SCAN", "program": "dft", "known_error": "In our tests on 74 crystals, 83 quadrupole couplings of various elements lay typically 10% from the measured ones, and within 25% four times in five, though small ones can be far off."}, "notes": ["The gradients are for atoms at rest. Vzz is the tensor's principal value of largest size. A coupling is the size of eQVzz/h, for the isotope's tabulated quadrupole moment Q (Stone, IAEA, INDC(NDS)-0833, 2021). A site's number counts its element's sites in the structure's order."], "caution": "Some of these results are doubtful; see the notes after them.", "structure": {"cell": {"a": 2.8, "b": 6.874, "c": 7.745, "alpha": 100.96, "beta": 90.16, "gamma": 97.89}, "sites": [["Ti", "1a", 0, 0, 0], ["Nb", "2i", 0.1138, 0.3321, 0.5577], ["Mo", "2i", 0.233, 0.6681, 0.1083], ["Mo", "2i", 0.3431, 0.002, 0.6698], ["Mo", "2i", 0.4524, 0.3314, 0.2168]], "relaxed_in": "r²SCAN", "starting_structure": "a calculated one from the Alexandria database"}, "values": {"sites": {"Ti": {"Vzz_1e21_V_per_m2": 1.44, "asymmetry": 0.19, "isotope": "49Ti", "quadrupole_coupling_size_MHz": 8.58, "highest_NQR_line_MHz": 1.83}, "Nb": {"Vzz_1e21_V_per_m2": 2.05, "asymmetry": 0.47, "Vzz_axis": "at 32° to its shortest bond (to Mo)", "isotope": "93Nb", "quadrupole_coupling_size_MHz": 15.9, "highest_NQR_line_MHz": 2.6}, "Mo1": {"Vzz_1e21_V_per_m2": -1.63, "asymmetry": 0.36, "isotope": "95Mo", "quadrupole_coupling_size_MHz": 0.866, "highest_NQR_line_MHz": 0.254}, "Mo2": {"Vzz_1e21_V_per_m2": -0.95, "asymmetry": 0.45, "isotope": "95Mo", "quadrupole_coupling_size_MHz": 0.508, "highest_NQR_line_MHz": 0.147}, "Mo3": {"Vzz_1e21_V_per_m2": -2.54, "asymmetry": 0.87, "isotope": "95Mo", "quadrupole_coupling_size_MHz": 1.35, "highest_NQR_line_MHz": 0.365}}}, "ground_state": {"method": "r²SCAN", "program": "dft", "energy_above_hull_meV_per_atom": 44, "magnetic_order": "none"}, "notes_on_the_results": {"notes": ["By Löwdin's projections, Nb's d orbitals hold 4.33 electrons, and dxy + dx²−y² − (dxz + dyz)/2 − dz² is −0.06, with z along the axis of Vzz. These counts move charge from anions to cations, so they compare only between sites with like neighbours, and to about 0.03 electron. A positive imbalance makes Vzz more positive, but uneven p orbitals, which aren't counted, often outweigh it.", "At Ti, Mo1, Mo2 and Mo3, a coarser mesh of k-points may change the gradient by up to a quarter, or by 0.04 × 10²¹ V/m² where it is small.", "Where the asymmetry is near 1, Vzz's sign and axis say little."]}, "run_times": {"this_property": ["r²SCAN single point with electric field gradients, 2 runs (9 atoms): 32 s (1,344 k-points) and 69 s (2,970 k-points) on 16 vCPUs (AMD EPYC).", "r²SCAN single point (9 atoms, 648 k-points): 44 s on 16 vCPUs (Intel Xeon).", "Together these used 39 vCPU-minutes."]}}